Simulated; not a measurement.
{"material": "amorphous Al₁O₀.₃₃N₀.₇₈ on 4H-SiC", "family": "amorphous insulators on GaN and silicon carbide", "design": {"channel": "4H-SiC", "host": "Al", "guest": null, "share": 0.4, "nitrogen": 0.7}, "what": "one cell of amorphous Al₁O₀.₃₃N₀.₇₈", "formula": "Al64N50O21", "method": "Quenched from the melt with the learned potential PET-MAD, which also gave the vibrations, and relaxed with its cell in r²SCAN (our DFT code). The gap with vibrations is from one snapshot, so its difference from the gap at rest is noisy. A gap is at Γ. It passes over one filled level for every 20 anions, and up to as many empty ones that are spread over fewer than ten atoms. Our DFT code is version 0.2.0, and VASP is version 6.6.1, in our patched build r10. PET-MAD gives forces in two ways, as the gradient of its energy and by a quicker direct prediction, which needn't agree with it. This cell was quenched with the gradient, and the glasses in the method's own check against measurements with the direct forces. The optical permittivity is from r²SCAN in VASP.", "check_against_measurements": {"summary": "Barriers for holes were compared with 18 photoemission values from three groups, mostly of simple oxides on GaN. A change of insulator within one group's values was 0.63 eV off, against 1.03 eV for predicting no change, but among the metal oxides alone it was hardly better than predicting no change. Barriers for electrons failed the same check (1.6 eV off, no better than no change), and oxynitrides, the interface's own dipole and the other properties are unchecked.", "properties": {"barrier for holes": {"bar": "missed, with an error in a change of 0.63 eV, where 0.5 was allowed and predicting no change gives 1.03", "least_change_taken_as_resolved": "0.65 eV"}}, "failed": {"barrier for electrons": "an error in a change of 1.63 eV, against a bar of 0.50 and 1.60 for predicting no change"}}, "known_limit": "Against 12 measured cases on GaN and SiC, ten of this method's conduction edges were within about 0.8 eV, as often high as low. MgO's was about 3 eV too low, and that of an oxide of Al and Ti 1.5 eV too high. So a change in the barrier for electrons between insulators was no better than predicting none.", "caveats": ["By our own rule, a cell is partly crystallised if its cations' strongest Bragg peak is over half a perfect crystal's. Glassy ones have 0.15 to 0.4 of it, and some lie between.", "The hybrid's gaps of these glasses can miss those of real films by about 2 eV either way. Silica's is 9.9 eV against a measured 8.9 (Afanas'ev and Stesmans, 2000), and MgO's barriers on GaN are 2.3 eV for holes and 0.1 for electrons, against a measured 1.2 and 2.8 (Supardan and colleagues, 2019)."], "quench_ps": 14.1, "partly_crystallised": false, "density_g_cm3": 3.08, "optical_permittivity_zz": 4.011, "gap_ev": {"r2scan": 2.979, "hse06": 3.77, "dielectric_dependent_pbe0": 4.497, "dielectric_dependent_pbe0_with_vibrations": 4.285}, "cations": {"Al": {"anions_around": 4.094, "median_bond_angstrom": 1.878}}, "largest_force_left_ev_angstrom": 0.031, "structure_from_learned_potential": {"lattice_angstrom": [[11.445, 0.0, 0.0], [0.0, 11.445, 0.0], [0.0, 0.0, 11.445]], "sites_fractional": [["N", 0.3882, 0.9283, 0.318], ["Al", 0.2169, 0.9908, 0.0644], ["O", 0.8712, 0.2098, 0.9494], ["N", 0.0824, 0.7478, 0.6075], ["Al", 0.3439, 0.0678, 0.6355], ["N", 0.0361, 0.3703, 0.9947], ["Al", 0.6102, 0.7048, 0.0952], ["Al", 0.728, 0.0719, 0.1917], ["Al", 0.2035, 0.2193, 0.5015], ["N", 0.6191, 0.6509, 0.8524], ["Al", 0.1436, 0.8947, 0.6381], ["N", 0.76, 0.6785, 0.4963], ["N", 0.5004, 0.8045, 0.0175], ["N", 0.9474, 0.5561, 0.5688], ["Al", 0.9226, 0.7441, 0.5406], ["N", 0.833, 0.4299, 0.121], ["Al", 0.1529, 0.7139, 0.4615], ["Al", 0.3111, 0.3117, 0.239], ["Al", 0.8659, 0.5718, 0.7275], ["N", 0.3312, 0.6737, 0.2127], ["Al", 0.0943, 0.7492, 0.0306], ["O", 0.4825, 0.4359, 0.705], ["Al", 0.9109, 0.288, 0.0834], ["O", 0.6165, 0.4, 0.2556], ["Al", 0.7529, 0.7104, 0.3358], ["N", 0.8222, 0.0012, 0.0729], ["Al", 0.6381, 0.7593, 0.5576], ["N", 0.7593, 0.3798, 0.4283], ["Al", 0.7699, 0.4325, 0.27], ["N", 0.1604, 0.8475, 0.3616], ["N", 0.5869, 0.9894, 0.1929], ["N", 0.1035, 0.3488, 0.5486], ["Al", 0.4184, 0.2306, 0.4228], ["Al", 0.7772, 0.9456, 0.4144], ["N", 0.1188, 0.1031, 0.4098], ["Al", 0.4156, 0.4759, 0.0425], ["Al", 0.5919, 0.3971, 0.4103], ["Al", 0.7785, 0.0736, 0.9328], ["Al", 0.2632, 0.8923, 0.8519], ["O", 0.266, 0.2693, 0.9301], ["Al", 0.3078, 0.7895, 0.3245], ["Al", 0.3721, 0.7848, 0.6117], ["N", 0.7266, 0.5027, 0.6734], ["Al", 0.7698, 0.374, 0.7623], ["Al", 0.5486, 0.8766, 0.3078], ["Al", 0.0169, 0.5304, 0.9621], ["N", 0.3208, 0.7097, 0.4714], ["O", 0.7028, 0.0901, 0.5508], ["O", 0.0826, 0.0411, 0.9707], ["N", 0.863, 0.5505, 0.8982], ["N", 0.4508, 0.2118, 0.2639], ["Al", 0.8349, 0.8473, 0.1274], ["O", 0.4964, 0.0385, 0.663], ["O", 0.3422, 0.107, 0.4756], ["N", 0.5377, 0.2868, 0.5066], ["Al", 0.8922, 0.5916, 0.1454], ["N", 0.3222, 0.0434, 0.8154], ["Al", 0.4767, 0.7146, 0.8782], ["Al", 0.0337, 0.0331, 0.8086], ["Al", 0.3229, 0.396, 0.6772], ["Al", 0.9882, 0.0156, 0.092], ["Al", 0.4171, 0.5898, 0.507], ["N", 0.9023, 0.1782, 0.5549], ["Al", 0.0076, 0.2585, 0.6417], ["O", 0.5302, 0.5623, 0.113], ["O", 0.7769, 0.0944, 0.3442], ["O", 0.0768, 0.0306, 0.6306], ["N", 0.0557, 0.602, 0.1125], ["Al", 0.5525, 0.2953, 0.6651], ["O", 0.9906, 0.7211, 0.3988], ["O", 0.707, 0.2528, 0.6922], ["N", 0.6044, 0.0732, 0.9293], ["Al", 0.7986, 0.1285, 0.668], ["Al", 0.1105, 0.1468, 0.2504], ["N", 0.8523, 0.0265, 0.7869], ["N", 0.2899, 0.9227, 0.5822], ["Al", 0.3517, 0.1985, 0.0419], ["N", 0.7722, 0.7082, 0.0633], ["Al", 0.066, 0.4642, 0.6572], ["O", 0.3628, 0.7839, 0.7787], ["Al", 0.9868, 0.2867, 0.8682], ["N", 0.2186, 0.2177, 0.1496], ["N", 0.2012, 0.4754, 0.7507], ["N", 0.4755, 0.3125, 0.0405], ["O", 0.3188, 0.4818, 0.5479], ["N", 0.1119, 0.8883, 0.7969], ["N", 0.377, 0.0435, 0.0709], ["O", 0.499, 0.527, 0.3907], ["N", 0.8313, 0.8524, 0.2913], ["Al", 0.7891, 0.5152, 0.5252], ["N", 0.6209, 0.8887, 0.4505], ["Al", 0.2037, 0.4365, 0.4529], ["N", 0.3648, 0.6052, 0.9468], ["Al", 0.4363, 0.053, 0.226], ["Al", 0.7596, 0.4608, 0.983], ["Al", 0.1939, 0.5656, 0.2077], ["N", 0.2959, 0.2313, 0.6544], ["N", 0.138, 0.5522, 0.3649], ["N", 0.0729, 0.1891, 0.7807], ["Al", 0.9805, 0.5667, 0.3959], ["N", 0.2806, 0.3142, 0.3913], ["N", 0.6848, 0.3634, 0.8957], ["O", 0.1206, 0.0074, 0.1861], ["O", 0.973, 0.1785, 0.1752], ["N", 0.599, 0.7252, 0.2611], ["Al", 0.567, 0.2795, 0.1732], ["Al", 0.2343, 0.1884, 0.8005], ["Al", 0.015, 0.8344, 0.2845], ["N", 0.936, 0.3788, 0.7402], ["Al", 0.2524, 0.9799, 0.4209], ["N", 0.2366, 0.8366, 0.0109], ["Al", 0.8234, 0.8899, 0.6974], ["Al", 0.5787, 0.255, 0.927], ["Al", 0.4839, 0.6102, 0.2575], ["N", 0.8723, 0.7425, 0.7576], ["N", 0.5099, 0.6742, 0.6125], ["N", 0.8844, 0.9133, 0.5373], ["Al", 0.7718, 0.2099, 0.4589], ["Al", 0.4849, 0.0754, 0.8144], ["Al", 0.991, 0.0495, 0.5076], ["N", 0.2808, 0.4424, 0.1367], ["Al", 0.7715, 0.6887, 0.895], ["N", 0.0958, 0.6546, 0.888], ["Al", 0.5829, 0.5627, 0.7201], ["Al", 0.2372, 0.5875, 0.8515], ["Al", 0.1805, 0.337, 0.0475], ["N", 0.8453, 0.5751, 0.2989], ["Al", 0.6047, 0.9806, 0.5782], ["Al", 0.3532, 0.7371, 0.0624], ["O", 0.4978, 0.2285, 0.7953], ["Al", 0.5272, 0.9684, 0.0398], ["Al", 0.0405, 0.7484, 0.7688], ["O", 0.7015, 0.2141, 0.1405], ["O", 0.6706, 0.8708, 0.6712], ["N", 0.9949, 0.8397, 0.1186]]}, "structure_after_r2scan": {"lattice_angstrom": [[11.089, 0.016, -0.11], [0.016, 11.53, 0.23], [-0.11, 0.23, 11.656]], "sites_fractional": [["N", 0.3856, 0.9304, 0.3169], ["Al", 0.2187, 0.9847, 0.0619], ["O", 0.8704, 0.2008, 0.9463], ["N", 0.0867, 0.7587, 0.6128], ["Al", 0.3409, 0.0634, 0.6392], ["N", 0.0314, 0.3724, 0.991], ["Al", 0.6119, 0.7076, 0.101], ["Al", 0.7354, 0.068, 0.1962], ["Al", 0.2037, 0.2124, 0.502], ["N", 0.617, 0.6416, 0.8511], ["Al", 0.1421, 0.9095, 0.6357], ["N", 0.7618, 0.6812, 0.4947], ["N", 0.5024, 0.8047, 0.0151], ["N", 0.9538, 0.5601, 0.5714], ["Al", 0.9247, 0.7404, 0.5454], ["N", 0.8256, 0.4332, 0.1211], ["Al", 0.1521, 0.7343, 0.4732], ["Al", 0.3115, 0.3116, 0.2404], ["Al", 0.8691, 0.5683, 0.7327], ["N", 0.3252, 0.6779, 0.2134], ["Al", 0.0916, 0.748, 0.0309], ["O", 0.484, 0.4292, 0.694], ["Al", 0.877, 0.2755, 0.0847], ["O", 0.6161, 0.3937, 0.26], ["Al", 0.7544, 0.7143, 0.337], ["N", 0.8197, 0.9981, 0.0737], ["Al", 0.637, 0.7576, 0.5573], ["N", 0.7648, 0.3914, 0.4307], ["Al", 0.7714, 0.4405, 0.2717], ["N", 0.1566, 0.8583, 0.366], ["N", 0.589, 0.9892, 0.1926], ["N", 0.1075, 0.3446, 0.553], ["Al", 0.4262, 0.2214, 0.4182], ["Al", 0.7772, 0.9495, 0.4202], ["N", 0.1166, 0.1107, 0.3964], ["Al", 0.4192, 0.4771, 0.0482], ["Al", 0.5942, 0.3998, 0.411], ["Al", 0.7766, 0.0687, 0.9322], ["Al", 0.2601, 0.8902, 0.8493], ["O", 0.2638, 0.2651, 0.9309], ["Al", 0.3016, 0.7921, 0.3221], ["Al", 0.3685, 0.7756, 0.614], ["N", 0.7272, 0.5032, 0.6735], ["Al", 0.7659, 0.3684, 0.7576], ["Al", 0.5489, 0.8784, 0.3092], ["Al", 0.0189, 0.5317, 0.9603], ["N", 0.3176, 0.7106, 0.4688], ["O", 0.7024, 0.0811, 0.5555], ["O", 0.0802, 0.035, 0.9745], ["N", 0.8637, 0.5552, 0.8977], ["N", 0.4557, 0.2058, 0.2625], ["Al", 0.8343, 0.8462, 0.1293], ["O", 0.502, 0.0479, 0.6695], ["O", 0.3443, 0.1044, 0.4812], ["N", 0.5558, 0.2733, 0.4995], ["Al", 0.8904, 0.5927, 0.1401], ["N", 0.3216, 0.0391, 0.8127], ["Al", 0.4768, 0.711, 0.8825], ["Al", 0.0263, 0.0355, 0.827], ["Al", 0.3192, 0.3978, 0.6721], ["Al", 0.9878, 0.0154, 0.0967], ["Al", 0.4154, 0.5889, 0.5055], ["N", 0.8979, 0.1814, 0.5582], ["Al", 0.0074, 0.257, 0.6452], ["O", 0.5311, 0.5667, 0.1224], ["O", 0.7709, 0.0976, 0.3498], ["O", 0.114, 0.0587, 0.6057], ["N", 0.0546, 0.6009, 0.104], ["Al", 0.5352, 0.2803, 0.6609], ["O", 0.9967, 0.7192, 0.4054], ["O", 0.7, 0.2465, 0.6951], ["N", 0.6047, 0.0724, 0.933], ["Al", 0.7957, 0.1262, 0.6706], ["Al", 0.1098, 0.1456, 0.2412], ["N", 0.8491, 0.0209, 0.7893], ["N", 0.2981, 0.9173, 0.5842], ["Al", 0.3522, 0.2006, 0.0459], ["N", 0.7737, 0.7112, 0.0594], ["Al", 0.0689, 0.4618, 0.6542], ["O", 0.3546, 0.7738, 0.7805], ["Al", 0.988, 0.2858, 0.8708], ["N", 0.2205, 0.2213, 0.1497], ["N", 0.206, 0.4828, 0.7477], ["N", 0.481, 0.314, 0.0429], ["O", 0.3148, 0.4801, 0.5405], ["N", 0.1032, 0.9001, 0.7891], ["N", 0.3768, 0.0447, 0.0692], ["O", 0.5012, 0.5298, 0.3928], ["N", 0.8316, 0.8594, 0.2944], ["Al", 0.7911, 0.5183, 0.5299], ["N", 0.6168, 0.8899, 0.4531], ["Al", 0.2015, 0.4281, 0.4464], ["N", 0.3652, 0.6045, 0.9521], ["Al", 0.4354, 0.0524, 0.2223], ["Al", 0.7564, 0.4661, 0.978], ["Al", 0.1902, 0.5606, 0.2035], ["N", 0.3098, 0.2332, 0.6549], ["N", 0.1294, 0.5309, 0.3482], ["N", 0.0719, 0.1851, 0.7834], ["Al", 0.9815, 0.5677, 0.3935], ["N", 0.2876, 0.3102, 0.3916], ["N", 0.6911, 0.3615, 0.8946], ["O", 0.1286, 0.0083, 0.1825], ["O", 0.9661, 0.1684, 0.167], ["N", 0.598, 0.7302, 0.2624], ["Al", 0.5748, 0.2778, 0.1748], ["Al", 0.2402, 0.1884, 0.8004], ["Al", 0.0109, 0.8361, 0.2896], ["N", 0.9368, 0.3782, 0.7401], ["Al", 0.2546, 0.9825, 0.4202], ["N", 0.2351, 0.8363, 0.006], ["Al", 0.8247, 0.8898, 0.6948], ["Al", 0.5784, 0.258, 0.9276], ["Al", 0.4807, 0.6145, 0.26], ["N", 0.8711, 0.7411, 0.7524], ["N", 0.507, 0.6701, 0.6125], ["N", 0.8936, 0.9172, 0.5406], ["Al", 0.7517, 0.2136, 0.4673], ["Al", 0.4857, 0.0766, 0.8181], ["Al", 0.9943, 0.063, 0.5021], ["N", 0.2828, 0.4425, 0.1371], ["Al", 0.7706, 0.6895, 0.8913], ["N", 0.0981, 0.6601, 0.886], ["Al", 0.5809, 0.5574, 0.7202], ["Al", 0.2412, 0.5942, 0.8458], ["Al", 0.1789, 0.3389, 0.0458], ["N", 0.8448, 0.5843, 0.2921], ["Al", 0.5964, 0.9766, 0.5796], ["Al", 0.3524, 0.7342, 0.0615], ["O", 0.4925, 0.2292, 0.8034], ["Al", 0.5284, 0.9675, 0.0418], ["Al", 0.0409, 0.7546, 0.7673], ["O", 0.7184, 0.2155, 0.1408], ["O", 0.6673, 0.8643, 0.669], ["N", 0.9986, 0.8365, 0.1265]]}, "run_times": ["r²SCAN and HSE06 on the channel's crystal in our DFT code (8 atoms): 8 s on 16 vCPUs (Intel Xeon).", "melt and quench of the insulator on the channel with PET-MAD, 10 runs (310 atoms): 708 to 1,739 s each on 16 vCPUs (AMD EPYC, Intel Xeon).", "r²SCAN relaxation of the stack in our DFT code, 10 runs (406 atoms): 131 to 366 s each on 16 vCPUs (AMD EPYC, Intel Xeon).", "melt, quench and vibrations of the glass with PET-MAD, on its energy's gradient, 6 runs (135 atoms): 4,483 to 4,625 s each on 4 vCPUs (AMD EPYC).", "r²SCAN relaxation of the glass in our DFT code, 6 runs (135 atoms): 66 to 176 s each on 16 vCPUs (AMD EPYC).", "levels of the glass in our DFT code, once with HSE06 and twice with dielectric-dependent PBE0, 6 runs (135 atoms): 134 to 224 s each on 16 vCPUs (AMD EPYC, Intel Xeon)."]}